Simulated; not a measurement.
{"material": "amorphous Ge₂₇As₂₅Te₂₉Se₁₉", "family": "infrared chalcogenide glasses", "design": {"base": "Ge", "second": "Te", "second_percent": 29, "third": "Se", "third_percent": 19, "fourth": "As", "fourth_percent": 25}, "nominal_atomic_percent": {"As": 25.0, "Ge": 27.0, "Se": 19.0, "Te": 29.0}, "method": "One cell of this glass, which learned potentials quenched from the melt and DFT then relaxed. One cell's values scatter about the glass's. The melts were cooled under a load, which was chosen to bring six trial glasses near their measured densities. So fast a quench leaves more disorder than a real glass has, and the composition may really crystallise or unmix. VASP then calculated the cells in r²SCAN+rVV10 at one k-point, without spin. A cell counts as relaxed if no force is over 0.15 eV/Å. A learned potential proposes how the ions follow a strain or a field, and directions in which it slides are pinned. That can leave one cell's modulus a fifth too high. The moduli are Voigt's averages, an upper bound. Neighbours are counted within 0.4 Å of the sum of their covalent radii but not across four-membered rings, and their means are over the atoms. The mean bond length averages each kind of bond's median. The formation energy is from the elements' crystals and molecules, whose runs had their own cutoff and k-meshes, with no correction. The electrons' responses are plain r²SCAN's. The spectrum is of independent electrons on a finer mesh, with the empty bands raised by HSE06's shift. Tauc's line is fitted where α is 100,000 to 400,000 per cm. The index is at 1550 nm, from that spectrum alone. The index leaves out the defects' absorption, below the Tauc gap or under 0.25 eV in r²SCAN. A nearly gapless cell's index can be a fifth from the others'.", "check_against_measurements": {"summary": "Against measurements on chalcogenide films and glasses, this method's mean error, and its root-mean-square error in a change, were: density 3% low and 4% (32 cases, and 1 with no value); Young's modulus 14% low and 20% (32 cases); index 7% high and 11% (18 cases); dielectric constant κ 4% high and 24% (8 cases, and 2 with no value); Tauc gap 22% low and 29% (27 cases). Over amorphous materials of all sorts, they were 1% high and 2% for 50 bond lengths, and 1% high and 13% for 53 coordination numbers. Between like materials the Tauc gap did no better than predicting no change. There were too few cases to judge dielectric constant κ. No formation energy or thermal conductivity was compared.", "properties": {"density": {"bar": "met", "least_change_taken_as_resolved": "10%"}, "Young's modulus": {"bar": "missed, with an error in a change of 20%, against a bar of 13% and 44% for predicting no change", "least_change_taken_as_resolved": "22%"}, "refractive index": {"bar": "missed, with an error in a change of 11%, against a bar of 3.5% and 22% for predicting no change", "least_change_taken_as_resolved": "13%"}, "mean bond length": {"bar": "missed, with an error in a change of 2.7% among films, against a bar of 2% and 22% for predicting no change", "least_change_taken_as_resolved": "4%"}, "mean coordination number": {"bar": "missed, with an error in a change of 13% (15% among films), against a bar of 10% and 69% for predicting no change", "least_change_taken_as_resolved": "17%"}}, "failed": {"Tauc gap, between like materials": "an error in a change of 29%, against a bar of 9% and 24% for predicting no change"}}, "atoms_in_the_cell": {"As": 24, "Ge": 26, "Se": 18, "Te": 28}, "density_g_per_cm3": 5.035, "youngs_modulus_gpa": 22.593, "mean_coordination": 2.812, "mean_bond_length_angstrom": 2.542, "formation_energy_ev_per_atom": -0.003, "static_dielectric_constant": 19.048, "refractive_index": 4.056, "tauc_gap_ev": 0.574, "bulk_modulus_gpa": 18.959, "shear_modulus_gpa": 8.68, "electronic_dielectric_constant": 12.637, "hse06_gap_between_levels_at_gamma_ev": 0.898, "failures": [], "structure_from_the_learned_potential": {"cubic_cell_side_angstrom": 14.185, "positions_angstrom": {"As": [[12.131, 0.39, 14.092], [5.626, 10.715, 1.385], [5.12, 8.234, 5.883], [1.431, 8.772, 7.005], [10.208, 12.858, 10.87], [0.858, 2.361, 9.673], [3.936, 6.345, 6.969], [12.558, 2.173, 10.097], [9.918, 3.501, 5.402], [3.504, 10.04, 6.434], [11.683, 4.366, 9.288], [5.492, 4.504, 6.326], [11.289, 4.813, 3.811], [0.604, 10.587, 8.463], [1.132, 4.11, 7.935], [6.036, 3.523, 12.489], [2.778, 10.158, 4.056], [9.055, 5.733, 6.156], [2.882, 5.26, 0.838], [4.65, 12.772, 7.68], [0.511, 9.542, 4.853], [13.534, 5.293, 4.72], [6.837, 0.605, 0.98], [13.703, 5.694, 8.876]], "Ge": [[4.729, 6.917, 9.224], [7.62, 5.125, 13.509], [10.212, 8.193, 14.06], [11.315, 4.327, 13.931], [5.29, 2.404, 0.359], [10.968, 7.989, 3.752], [7.304, 11.62, 13.929], [5.649, 13.306, 5.39], [13.328, 10.754, 1.312], [12.254, 10.854, 8.185], [3.3, 10.016, 10.92], [6.529, 1.484, 8.021], [4.449, 5.33, 13.071], [9.291, 8.259, 7.782], [9.411, 10.539, 10.572], [1.537, 3.251, 0.283], [7.404, 4.953, 7.832], [8.91, 1.942, 0.762], [8.917, 11.465, 5.851], [12.529, 12.323, 4.086], [10.869, 12.586, 13.263], [11.519, 3.102, 7.213], [2.389, 10.917, 13.911], [11.894, 3.187, 1.999], [0.783, 11.855, 12.036], [3.303, 0.745, 7.546]], "Se": [[4.448, 2.447, 8.776], [4.837, 9.306, 9.298], [11.553, 10.441, 2.9], [3.927, 9.261, 13.076], [10.396, 1.314, 2.511], [3.8, 13.83, 3.968], [0.116, 11.806, 5.587], [3.905, 12.294, 1.028], [12.442, 12.512, 10.086], [6.453, 13.564, 9.04], [9.324, 12.237, 0.865], [11.663, 0.943, 8.2], [10.363, 9.461, 5.811], [1.066, 0.409, 8.308], [8.698, 4.289, 1.325], [6.053, 6.871, 13.976], [7.046, 6.504, 9.611], [7.048, 1.081, 5.714]], "Te": [[10.22, 1.927, 12.651], [3.083, 1.321, 13.63], [6.829, 11.421, 3.933], [12.403, 10.464, 13.12], [6.655, 13.858, 12.735], [11.255, 8.797, 9.841], [8.745, 7.974, 2.207], [9.592, 6.143, 12.199], [0.066, 0.347, 12.593], [13.875, 3.006, 6.008], [4.563, 3.929, 2.342], [0.166, 6.761, 13.427], [3.197, 1.802, 5.159], [12.684, 6.839, 6.73], [10.63, 13.501, 5.349], [13.924, 3.995, 12.653], [8.001, 10.603, 8.36], [7.818, 9.551, 12.38], [0.266, 2.533, 2.487], [3.225, 12.566, 10.918], [12.34, 6.705, 1.167], [13.918, 13.222, 1.955], [3.033, 5.886, 10.943], [1.137, 9.123, 1.279], [8.381, 2.898, 9.081], [7.029, 5.607, 4.447], [0.859, 9.12, 10.59], [3.841, 7.785, 3.63]]}}, "structure_relaxed_by_dft": {"cubic_cell_side_angstrom": 14.199, "positions_angstrom": {"As": [[12.196, 0.332, 14.118], [5.655, 10.701, 1.45], [5.219, 8.279, 5.94], [1.479, 8.747, 7.092], [10.262, 12.818, 10.941], [0.816, 2.384, 9.659], [3.926, 6.433, 6.976], [12.506, 2.192, 10.098], [9.879, 3.652, 5.334], [3.523, 10.055, 6.448], [11.622, 4.403, 9.291], [5.417, 4.542, 6.386], [11.385, 4.78, 3.722], [0.64, 10.622, 8.469], [1.078, 4.242, 7.988], [6.087, 3.587, 12.509], [2.805, 10.111, 4.055], [8.972, 5.923, 5.981], [2.883, 5.227, 0.835], [4.665, 12.791, 7.465], [0.568, 9.373, 4.85], [13.576, 5.387, 4.745], [6.882, 0.583, 0.99], [13.604, 5.781, 8.938]], "Ge": [[4.706, 6.952, 9.271], [7.639, 5.176, 13.582], [10.259, 8.112, 0.107], [11.378, 4.314, 13.863], [5.341, 2.375, 0.313], [10.487, 7.539, 4.143], [7.381, 11.577, 13.992], [5.559, 13.427, 5.167], [13.339, 10.596, 1.302], [12.276, 10.842, 8.211], [3.35, 10.127, 10.958], [6.518, 1.501, 7.871], [4.471, 5.355, 13.114], [9.333, 8.321, 7.82], [9.504, 10.476, 10.67], [1.587, 3.198, 0.237], [7.379, 5.057, 7.781], [8.944, 1.942, 0.754], [8.833, 11.622, 5.943], [12.52, 12.114, 4.052], [10.937, 12.523, 13.329], [11.449, 3.176, 7.187], [2.449, 11.108, 13.994], [12.011, 3.124, 1.935], [0.749, 11.937, 12.046], [3.258, 0.734, 7.505]], "Se": [[4.454, 2.356, 8.795], [4.938, 9.341, 9.414], [11.754, 10.088, 3.001], [4.039, 9.453, 13.137], [10.436, 1.328, 2.518], [3.646, 14.048, 3.835], [0.144, 11.672, 5.519], [4.054, 12.404, 1.152], [12.505, 12.493, 10.124], [6.528, 13.546, 8.788], [9.381, 12.266, 0.934], [11.617, 0.979, 8.164], [10.234, 9.554, 5.819], [0.98, 0.458, 8.224], [8.675, 4.267, 1.369], [6.04, 6.888, 14.089], [7.042, 6.498, 9.641], [6.945, 1.194, 5.522]], "Te": [[10.193, 1.931, 12.65], [3.156, 1.293, 13.567], [6.737, 11.353, 3.928], [12.321, 10.285, 13.152], [6.71, 13.805, 12.77], [11.352, 8.746, 9.844], [8.605, 7.899, 2.367], [9.585, 6.258, 12.251], [0.045, 0.422, 12.525], [13.868, 3.118, 6.04], [4.542, 3.858, 2.312], [0.112, 6.723, 13.384], [3.17, 1.937, 5.196], [12.628, 6.916, 6.733], [10.735, 13.475, 5.294], [13.908, 3.954, 12.644], [8.052, 10.637, 8.522], [7.931, 9.482, 12.503], [0.341, 2.495, 2.47], [3.139, 12.68, 10.842], [12.492, 6.685, 1.306], [13.841, 13.119, 1.908], [3.017, 5.95, 11.027], [1.273, 9.142, 1.22], [8.374, 2.946, 8.929], [6.875, 5.611, 4.392], [0.934, 9.169, 10.609], [4.053, 7.82, 3.622]]}}, "run_times": ["melt and quench on a learned NEP in LAMMPS, and an anneal on PET-MAD-S 1.6, 6 runs (96 to 104 atoms): 1,027 to 1,681 s each on 4 vCPUs (AMD EPYC).", "r²SCAN+rVV10 relaxation in VASP, 6 runs (96 to 104 atoms): 466 to 2,291 s each on 16 vCPUs (AMD EPYC).", "r²SCAN response to a field in VASP, 4 runs (96 to 104 atoms): 2,723 to 4,114 s each on 16 vCPUs (AMD EPYC).", "r²SCAN+rVV10 force constants in VASP, 4 runs (96 to 104 atoms): 409 to 952 s each on 16 vCPUs (AMD EPYC, Intel Xeon).", "r²SCAN+rVV10 elastic constants in VASP, 6 runs (96 to 104 atoms): 875 to 1,734 s each on 16 vCPUs (AMD EPYC, Intel Xeon).", "HSE06 levels in VASP, 4 runs (96 to 104 atoms): 191 to 206 s each on 16 vCPUs (AMD EPYC, Intel Xeon).", "r²SCAN optical spectrum in VASP, 4 runs (96 to 104 atoms): 421 to 758 s each on 16 vCPUs (AMD EPYC)."]}